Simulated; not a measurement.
{"formula": "BaSnS2", "space_group": "P2_1/m", "property": "spin–orbit splittings at the band edges", "method": {"name": "r²SCAN with spin–orbit coupling", "program": "dft", "known_error": "In our tests on 11 semiconductors with no atom heavier than tellurium, r²SCAN's split-off energies were typically 5% under the measured ones (in Carrier and Wei, arXiv:cond-mat/0403409), while its gaps are usually too narrow, and its spin splittings have had only one test against measurement (Sakano et al., arXiv:1205.3005)."}, "notes": ["The bands, and so the gap, were made self-consistent with spin–orbit coupling, with no atom moved.", "The crystal has an inversion, which with time reversal keeps every level twofold, so no band's spins are split.", "Coordinates of k are in the reciprocal axes of the conventional cell."], "caution": "The crystal's structure or ground state is in some doubt; see the notes after the results.", "values": {"r²SCAN_gap_without_the_coupling_eV": 1.05, "r²SCAN_gap_with_the_coupling_eV": 1.02, "valence_top_at": "near k = (0.44, 0, −0.38)", "conduction_bottom_at": "near k = (0.45, 0, 0.16)", "valence_spin_splitting_meV": 0, "valence_spin_splitting_coefficient_α_eV_Å": 0, "conduction_spin_splitting_meV": 0, "conduction_spin_splitting_coefficient_α_eV_Å": 0}, "measured": ["Measured on BaSnS2 (monoclinic, P21/c): band gap 2.4 eV."], "structure": {"cell": {"a": 4.558, "b": 4.31, "c": 11.845, "beta": 98.04}, "sites": [["Ba", "2e", 0.1983, 0.25, 0.3582], ["Sn", "2e", 0.2595, 0.25, 0.8734], ["S", "2e", 0.3028, 0.25, 0.6273], ["S", "2e", 0.3979, 0.25, 0.1113]], "relaxed_in": "r²SCAN+rVV10", "starting_structure": "a calculated one from the Open Quantum Materials Database"}, "ground_state": {"method": "r²SCAN+rVV10", "program": "dft", "energy_above_hull_meV_per_atom": 97, "magnetic_order": "none"}, "notes_on_the_results": {"notes": ["Without the coupling, neither edge is a threefold level that lies clear of the other bands, so no split-off energy is given.", "The remaining notes are on the crystal's structure and ground state.", "The crystal lies 97 meV per atom above another structure of this formula, a measured one (COD 2106986) in space group P2_1/c.", "At its size, the gap in r²SCAN+rVV10 is typically 20 to 40% too narrow, by our tests, and can be under half the real one."]}, "run_times": {"this_property": ["r²SCAN single point, 2 runs (8 atoms): 6 s (50 k-points) and 12 s (168 k-points) on 4 vCPUs (Intel Xeon).", "r²SCAN single point with band energies, 6 runs (8 atoms, 50 k-points): from 6 s (bands at 8 k-points) to 15 s (bands at 112 k-points) on 4 vCPUs (Intel Xeon), summing to 56 s.", "r²SCAN+SOC single point with band energies (8 atoms, 50 k-points, with a search for the band edges over many further k-points): 15 s on 16 vCPUs (Intel Xeon).", "Together these used 8.9 vCPU-minutes."]}}